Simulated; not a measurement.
{"formula": "Ca2Pd5Cu5", "space_group": "Pmmm", "property": "electric field gradients and quadrupole couplings", "method": {"name": "r²SCAN", "program": "our DFT code", "known_error": "In our tests on 74 crystals, 83 quadrupole couplings of various elements lay typically 10% from the measured ones, and within 25% four times in five, though small ones can be far off."}, "notes": ["The gradients are for atoms at rest. Vzz is the tensor's principal value of largest size. A coupling is the size of eQVzz/h, for the isotope's tabulated quadrupole moment Q (Stone, IAEA, INDC(NDS)-0833, 2021). A site's number counts its element's sites in the structure's order."], "caution": "Some of these results are doubtful; see the notes after them.", "values": {"sites": {"Ca1": {"Vzz_1e21_V_per_m2": 3.88, "asymmetry": 0.02, "isotope": "43Ca", "quadrupole_coupling_size_MHz": 3.82, "highest_NQR_line_MHz": 0.819}, "Ca2": {"Vzz_1e21_V_per_m2": 3.24, "asymmetry": 0.07, "isotope": "43Ca", "quadrupole_coupling_size_MHz": 3.2, "highest_NQR_line_MHz": 0.685}, "Pd1": {"Vzz_1e21_V_per_m2": 7.09, "asymmetry": 0.64, "isotope": "105Pd", "quadrupole_coupling_size_MHz": 113, "highest_NQR_line_MHz": 31.8}, "Pd2": {"Vzz_1e21_V_per_m2": -5.43, "asymmetry": 0.31, "isotope": "105Pd", "quadrupole_coupling_size_MHz": 86.6, "highest_NQR_line_MHz": 25.5}, "Pd3": {"Vzz_1e21_V_per_m2": -3.53, "asymmetry": 0.26, "isotope": "105Pd", "quadrupole_coupling_size_MHz": 56.3, "highest_NQR_line_MHz": 16.7}, "Cu1": {"Vzz_1e21_V_per_m2": 4.6, "asymmetry": 0.22, "Vzz_axis": "along b", "isotope": "63Cu", "quadrupole_coupling_size_MHz": 24.5, "highest_NQR_line_MHz": 12.3}, "Cu2": {"Vzz_1e21_V_per_m2": 4.22, "asymmetry": 0.32, "Vzz_axis": "at 57° to its shortest bond (to Cu)", "isotope": "63Cu", "quadrupole_coupling_size_MHz": 22.4, "highest_NQR_line_MHz": 11.4}}}, "structure": {"cell": {"a": 4.298, "b": 5.041, "c": 8.968}, "sites": [["Ca", "1a", 0, 0, 0], ["Ca", "1g", 0, 0.5, 0.5], ["Pd", "1d", 0.5, 0, 0.5], ["Pd", "2q", 0, 0, 0.3207], ["Pd", "2r", 0, 0.5, 0.1641], ["Cu", "1f", 0.5, 0.5, 0], ["Cu", "4v", 0.5, 0.251, 0.2443]], "relaxed_in": "r²SCAN", "starting_structure": "a calculated one from the Alexandria database"}, "ground_state": {"method": "r²SCAN", "program": "our DFT code", "energy_above_hull_meV_per_atom": 16, "magnetic_order": "none"}, "notes_on_the_results": {"notes": ["By Löwdin's projections, Cu1's d orbitals hold 9.78 electrons, and dxy + dx²−y² − (dxz + dyz)/2 − dz² is −0.04, with z along the axis of Vzz; Cu2's d orbitals hold 9.78 electrons, and dxy + dx²−y² − (dxz + dyz)/2 − dz² is −0.04, with z along the axis of Vzz. These counts move charge from anions to cations, so they compare only between sites with like neighbours, and to about 0.03 electron. A positive imbalance makes Vzz more positive, but uneven p orbitals, which aren't counted, often outweigh it.", "The gradient at Pd1, Pd2 and Pd3 is what is left of large parts that cancel. In our repeats of gradients over 0.3 × 10²¹ V/m² that passed our other checks, our DFT code's and VASP's sizes differed by over a quarter at 3 of 36 sites of Pd and 12 of 55 of Pt.", "At Ca1, Ca2, Pd1, Pd2 and Pd3, a coarser mesh of k-points may change the gradient by up to a quarter, or by 0.04 × 10²¹ V/m² where it is small."]}, "run_times": {"this_property": ["Our DFT code, r²SCAN single point with electric field gradients (12 atoms, 900 k-points): 22 s on 16 vCPUs (AMD EPYC).", "Our DFT code, r²SCAN single point with electric field gradients (12 atoms, 448 k-points): 45 s on 4 vCPUs (AMD EPYC).", "Our DFT code, r²SCAN single point (12 atoms, 448 k-points): 59 s on 4 vCPUs (AMD EPYC).", "Together these used 13 vCPU-minutes."]}}